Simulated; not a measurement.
{"formula": "Cs2PbI4", "space_group": "C2/m", "property": "electric field gradients and quadrupole couplings", "method": {"name": "r²SCAN+rVV10", "program": "dft", "known_error": "In our tests on 74 crystals, 83 quadrupole couplings of various elements lay typically 10% from the measured ones, and within 25% four times in five, though small ones can be far off."}, "notes": ["The gradients are for atoms at rest. Vzz is the tensor's principal value of largest size. A coupling is the size of eQVzz/h, for the isotope's tabulated quadrupole moment Q (Stone, IAEA, INDC(NDS)-0833, 2021). A site's number counts its element's sites in the structure's order.", "Spin–orbit coupling is left out, which can move the gradients at and beside Pb and I. In our tests it moved some heavy elements' by next to nothing, and Bi's in Bi₂Se₃ by over half.", "We haven't compared a gradient at Pb with measurement, so the known error doesn't cover it.", "The remaining notes are on the crystal's structure and ground state.", "Without spin–orbit coupling, the gap in r²SCAN+rVV10 of a halide of Tl or Pb is typically about 10% too narrow.", "With spin–orbit coupling a gap in r²SCAN+rVV10 is usually too narrow, so it needn't be nearer the real one than the gap without."], "values": {"sites": {"Cs": {"Vzz_1e21_V_per_m2": -2.72, "asymmetry": 0.1, "isotope": "133Cs", "quadrupole_coupling_size_MHz": 0.225, "highest_NQR_line_MHz": 0.048}, "Pb": {"Vzz_1e21_V_per_m2": 5.26, "asymmetry": 0.63}, "I1": {"Vzz_1e21_V_per_m2": 17.4, "asymmetry": 0.4, "Vzz_axis": "towards a neighbouring Pb", "isotope": "127I", "quadrupole_coupling_size_MHz": 289, "highest_NQR_line_MHz": 84.1}, "I2": {"Vzz_1e21_V_per_m2": -17.7, "asymmetry": 0.64, "Vzz_axis": "along c", "isotope": "127I", "quadrupole_coupling_size_MHz": 295, "highest_NQR_line_MHz": 82.8}}}, "structure": {"cell": {"a": 14.594, "b": 4.865, "c": 10.219, "beta": 115.31}, "sites": [["Cs", "4i", 0.3429, 0, 0.3313], ["Pb", "2a", 0, 0, 0], ["I", "4i", 0.0642, 0, 0.3434], ["I", "4i", 0.3416, 0, 0.9491]], "relaxed_in": "r²SCAN+rVV10", "starting_structure": "a calculated one from the Alexandria database"}, "ground_state": {"method": "r²SCAN+rVV10", "program": "dft", "energy_above_hull_meV_per_atom": 20, "magnetic_order": "none"}, "notes_on_the_results": {"notes": ["By Löwdin's projections, I1's p orbital along the axis of Vzz holds 1.69 electrons, and the two across it 1.84 each on average; I2's p orbital along the axis of Vzz holds 1.85 electrons, and the two across it 1.72 each on average. These counts move charge from anions to cations, so they compare only between sites with like neighbours, and to about 0.03 electron. In our tests an imbalance of under 0.2 electron followed the gradient poorly."]}, "run_times": {"this_property": ["r²SCAN+rVV10 single point with electric field gradients (7 atoms, 120 k-points): 29 s on 4 vCPUs (Intel Xeon).", "r²SCAN+rVV10 single point (7 atoms, 120 k-points): 39 s on 4 vCPUs (Intel Xeon).", "Together these used 4.5 vCPU-minutes."]}}